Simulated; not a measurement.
{"series": "Responses to fields and strains: Wurtzites with 8 Y on cation sites, in a cell of 48 formula units, as a film at +3% strain", "what_changes": "the host", "about": "These values are gathered from the members' own records, and the series may have further members that aren't given here. A pair of members is compared in the methods that have both. The methods disagree on it if two put it in opposite orders, each by more than any stated margin, and it's otherwise too close to tell if one is within that margin. Signs are counted likewise. A percentage is null where the mean size is within the margin. Agreement between methods doesn't show that they're right.", "quantities": [{"quantity": "the wurtzite phase's static permittivity along c", "methods_and_checks": [{"for": ["AlN", "Al0.75Sc0.25N", "Al0.67Sc0.33N"], "about": "DFT, for one domain at 0 K, from structures that the learned potential PET-MAD proposed. Each functional has its own relaxations. Against measurements, the static permittivity of stress-free cells in r²SCAN+rVV10 had errors of −35 to +15% (9 values) in AlN and its alloys."}, {"for": ["GaN"], "about": "DFT, for one domain at 0 K, from structures that the learned potential PET-MAD proposed. Each functional has its own relaxations. Against measurements, the static permittivity of stress-free cells in r²SCAN+rVV10 had errors of +0 to +1% (2 values) in GaN."}], "members": [{"member": "AlN", "r²SCAN+rVV10": 12.2, "r²SCAN": 12.22, "PBEsol": 13.27, "LDA": 12.93}, {"member": "GaN", "r²SCAN+rVV10": 13.66, "r²SCAN": 13.75, "PBEsol": 14.68, "LDA": 14.14}, {"member": "Al0.75Sc0.25N", "r²SCAN+rVV10": 17.16, "r²SCAN": 17.04, "PBEsol": 19.65, "LDA": 19.71}, {"member": "Al0.67Sc0.33N", "r²SCAN+rVV10": 20.76, "r²SCAN": 20.0, "PBEsol": 29.4, "LDA": 34.88}], "agreement": {"margin": 0.05, "all methods": {"on_each_member's_sign": {"agree": 4, "disagree": 0}, "on_each_pair's_order": {"agree": 6, "disagree": 0}}, "r²SCAN against r²SCAN+rVV10": {"on_each_member's_sign": {"agree": 4, "disagree": 0}, "on_each_pair's_order": {"agree": 6, "disagree": 0}, "mean_difference": -0.193, "mean_absolute_difference_as_percent_of_the_mean_size": 1.6, "mean_absolute_difference_in_changes_between_members_as_percent_of_their_mean_size": 9.2}, "PBEsol against r²SCAN+rVV10": {"on_each_member's_sign": {"agree": 4, "disagree": 0}, "on_each_pair's_order": {"agree": 6, "disagree": 0}, "mean_difference": 3.3, "mean_absolute_difference_as_percent_of_the_mean_size": 20.7, "mean_absolute_difference_in_changes_between_members_as_percent_of_their_mean_size": 83.2}, "LDA against r²SCAN+rVV10": {"on_each_member's_sign": {"agree": 4, "disagree": 0}, "on_each_pair's_order": {"agree": 6, "disagree": 0}, "mean_difference": 4.47, "mean_absolute_difference_as_percent_of_the_mean_size": 28.0, "mean_absolute_difference_in_changes_between_members_as_percent_of_their_mean_size": 146.5}}}, {"quantity": "the wurtzite phase's e33, in C/m²", "methods_and_checks": [{"for": ["AlN", "Al0.75Sc0.25N", "Al0.67Sc0.33N"], "about": "DFT, for one domain at 0 K, from structures that the learned potential PET-MAD proposed. Each functional has its own relaxations. Against measurements, the constants e of stress-free cells in r²SCAN+rVV10 had errors of −13 to +24% (14 values) in AlN and its alloys."}, {"for": ["GaN"], "about": "DFT, for one domain at 0 K, from structures that the learned potential PET-MAD proposed. Each functional has its own relaxations. This quantity wasn't checked against measurements in GaN."}], "members": [{"member": "AlN", "r²SCAN+rVV10": 2.33, "r²SCAN": 2.27, "PBEsol": 2.53, "LDA": 2.6}, {"member": "GaN", "r²SCAN+rVV10": 1.86, "r²SCAN": 1.8, "PBEsol": 1.91, "LDA": 1.98}, {"member": "Al0.75Sc0.25N", "r²SCAN+rVV10": 3.41, "r²SCAN": 3.28, "PBEsol": 3.9, "LDA": 4.12}, {"member": "Al0.67Sc0.33N", "r²SCAN+rVV10": 3.95, "r²SCAN": 3.75, "PBEsol": 3.11, "LDA": 4.37}], "agreement": {"margin": 0.015, "all methods": {"on_each_member's_sign": {"agree": 4, "disagree": 0}, "on_each_pair's_order": {"agree": 5, "disagree": 1}}, "r²SCAN against r²SCAN+rVV10": {"on_each_member's_sign": {"agree": 4, "disagree": 0}, "on_each_pair's_order": {"agree": 6, "disagree": 0}, "mean_difference": -0.113, "mean_absolute_difference_as_percent_of_the_mean_size": 3.9, "mean_absolute_difference_in_changes_between_members_as_percent_of_their_mean_size": 6.7}, "PBEsol against r²SCAN+rVV10": {"on_each_member's_sign": {"agree": 4, "disagree": 0}, "on_each_pair's_order": {"agree": 5, "disagree": 1}, "mean_difference": -0.025, "mean_absolute_difference_as_percent_of_the_mean_size": 13.7, "mean_absolute_difference_in_changes_between_members_as_percent_of_their_mean_size": 56.3}, "LDA against r²SCAN+rVV10": {"on_each_member's_sign": {"agree": 4, "disagree": 0}, "on_each_pair's_order": {"agree": 6, "disagree": 0}, "mean_difference": 0.38, "mean_absolute_difference_as_percent_of_the_mean_size": 13.2, "mean_absolute_difference_in_changes_between_members_as_percent_of_their_mean_size": 26.1}}}, {"quantity": "the wurtzite phase's d33 with its plane clamped, in pm/V", "methods_and_checks": [{"for": ["AlN", "Al0.75Sc0.25N", "Al0.67Sc0.33N"], "about": "DFT, for one domain at 0 K, from structures that the learned potential PET-MAD proposed. Each functional has its own relaxations. Against measurements, the constants d of stress-free cells in r²SCAN+rVV10 had errors of −22 to +28% (9 values) in AlN and its alloys."}, {"for": ["GaN"], "about": "DFT, for one domain at 0 K, from structures that the learned potential PET-MAD proposed. Each functional has its own relaxations. This quantity wasn't checked against measurements in GaN."}], "members": [{"member": "AlN", "r²SCAN+rVV10": 9.69, "r²SCAN": 9.44, "PBEsol": 11.85, "LDA": 11.61}, {"member": "GaN", "r²SCAN+rVV10": 7.49, "r²SCAN": 7.32, "PBEsol": 8.33, "LDA": 8.04}, {"member": "Al0.75Sc0.25N", "r²SCAN+rVV10": 22.26, "r²SCAN": 21.13, "PBEsol": 31.21, "LDA": 32.46}, {"member": "Al0.67Sc0.33N", "r²SCAN+rVV10": 29.28, "r²SCAN": 27.35, "PBEsol": 26.71, "LDA": 33.1}], "agreement": {"margin": 0.05, "all methods": {"on_each_member's_sign": {"agree": 4, "disagree": 0}, "on_each_pair's_order": {"agree": 5, "disagree": 1}}, "r²SCAN against r²SCAN+rVV10": {"on_each_member's_sign": {"agree": 4, "disagree": 0}, "on_each_pair's_order": {"agree": 6, "disagree": 0}, "mean_difference": -0.87, "mean_absolute_difference_as_percent_of_the_mean_size": 5.1, "mean_absolute_difference_in_changes_between_members_as_percent_of_their_mean_size": 7.9}, "PBEsol against r²SCAN+rVV10": {"on_each_member's_sign": {"agree": 4, "disagree": 0}, "on_each_pair's_order": {"agree": 5, "disagree": 1}, "mean_difference": 2.34, "mean_absolute_difference_as_percent_of_the_mean_size": 21.1, "mean_absolute_difference_in_changes_between_members_as_percent_of_their_mean_size": 46.0}, "LDA against r²SCAN+rVV10": {"on_each_member's_sign": {"agree": 4, "disagree": 0}, "on_each_pair's_order": {"agree": 6, "disagree": 0}, "mean_difference": 4.12, "mean_absolute_difference_as_percent_of_the_mean_size": 24.0, "mean_absolute_difference_in_changes_between_members_as_percent_of_their_mean_size": 39.6}}}, {"quantity": "the wurtzite phase's thickness coupling kt², in %", "methods_and_checks": [{"for": ["AlN", "Al0.75Sc0.25N", "Al0.67Sc0.33N"], "about": "DFT, for one domain at 0 K, from structures that the learned potential PET-MAD proposed. Each functional has its own relaxations. Against measurements, the coupling of stress-free cells in r²SCAN+rVV10 had errors of −4 to +94% (7 values) in AlN and its alloys."}, {"for": ["GaN"], "about": "DFT, for one domain at 0 K, from structures that the learned potential PET-MAD proposed. Each functional has its own relaxations. This quantity wasn't checked against measurements in GaN."}], "members": [{"member": "AlN", "r²SCAN+rVV10": 17.3, "r²SCAN": 16.5, "PBEsol": 20.3, "LDA": 20.8}, {"member": "GaN", "r²SCAN+rVV10": 10.3, "r²SCAN": 9.8, "PBEsol": 10.9, "LDA": 11.3}, {"member": "Al0.75Sc0.25N", "r²SCAN+rVV10": 33.3, "r²SCAN": 31.5, "PBEsol": 41.2, "LDA": 43.4}, {"member": "Al0.67Sc0.33N", "r²SCAN+rVV10": 38.6, "r²SCAN": 36.6, "PBEsol": 24.2, "LDA": 31.9}], "agreement": {"margin": 0.15, "all methods": {"on_each_member's_sign": {"agree": 4, "disagree": 0}, "on_each_pair's_order": {"agree": 5, "disagree": 1}}, "r²SCAN against r²SCAN+rVV10": {"on_each_member's_sign": {"agree": 4, "disagree": 0}, "on_each_pair's_order": {"agree": 6, "disagree": 0}, "mean_difference": -1.27, "mean_absolute_difference_as_percent_of_the_mean_size": 5.1, "mean_absolute_difference_in_changes_between_members_as_percent_of_their_mean_size": 5.5}, "PBEsol against r²SCAN+rVV10": {"on_each_member's_sign": {"agree": 4, "disagree": 0}, "on_each_pair's_order": {"agree": 5, "disagree": 1}, "mean_difference": -0.725, "mean_absolute_difference_as_percent_of_the_mean_size": 26.0, "mean_absolute_difference_in_changes_between_members_as_percent_of_their_mean_size": 68.7}, "LDA against r²SCAN+rVV10": {"on_each_member's_sign": {"agree": 4, "disagree": 0}, "on_each_pair's_order": {"agree": 5, "disagree": 1}, "mean_difference": 1.97, "mean_absolute_difference_as_percent_of_the_mean_size": 21.4, "mean_absolute_difference_in_changes_between_members_as_percent_of_their_mean_size": 52.4}}}, {"quantity": "the wurtzite phase's C33, in GPa", "methods_and_checks": [{"for": ["AlN", "Al0.75Sc0.25N", "Al0.67Sc0.33N"], "about": "DFT, for one domain at 0 K, from structures that the learned potential PET-MAD proposed. Each functional has its own relaxations. Against measurements, the stiffness of stress-free cells in r²SCAN+rVV10 had errors of −16 to +14% (19 values) in AlN and its alloys."}, {"for": ["GaN"], "about": "DFT, for one domain at 0 K, from structures that the learned potential PET-MAD proposed. Each functional has its own relaxations. Against measurements, the stiffness of stress-free cells in r²SCAN+rVV10 had errors of −2 to +5% (5 values) in GaN."}], "members": [{"member": "AlN", "r²SCAN+rVV10": 240.0, "r²SCAN": 241.0, "PBEsol": 213.0, "LDA": 224.0}, {"member": "GaN", "r²SCAN+rVV10": 248.0, "r²SCAN": 245.0, "PBEsol": 230.0, "LDA": 246.0}, {"member": "Al0.75Sc0.25N", "r²SCAN+rVV10": 153.0, "r²SCAN": 155.0, "PBEsol": 125.0, "LDA": 127.0}, {"member": "Al0.67Sc0.33N", "r²SCAN+rVV10": 135.0, "r²SCAN": 137.0, "PBEsol": 117.0, "LDA": 132.0}], "agreement": {"margin": 1.5, "all methods": {"on_each_member's_sign": {"agree": 4, "disagree": 0}, "on_each_pair's_order": {"agree": 5, "disagree": 1}}, "r²SCAN against r²SCAN+rVV10": {"on_each_member's_sign": {"agree": 4, "disagree": 0}, "on_each_pair's_order": {"agree": 6, "disagree": 0}, "mean_difference": 0.5, "mean_absolute_difference_as_percent_of_the_mean_size": 1.0, "mean_absolute_difference_in_changes_between_members_as_percent_of_their_mean_size": 3.8}, "PBEsol against r²SCAN+rVV10": {"on_each_member's_sign": {"agree": 4, "disagree": 0}, "on_each_pair's_order": {"agree": 6, "disagree": 0}, "mean_difference": -22.8, "mean_absolute_difference_as_percent_of_the_mean_size": 11.7, "mean_absolute_difference_in_changes_between_members_as_percent_of_their_mean_size": 9.2}, "LDA against r²SCAN+rVV10": {"on_each_member's_sign": {"agree": 4, "disagree": 0}, "on_each_pair's_order": {"agree": 5, "disagree": 1}, "mean_difference": -11.8, "mean_absolute_difference_as_percent_of_the_mean_size": 6.1, "mean_absolute_difference_in_changes_between_members_as_percent_of_their_mean_size": 20.0}}}]}